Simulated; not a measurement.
{"material": "amorphous Sb₂₂Te₆₅Se₁₃", "family": "selector and phase-change alloys", "design": {"base": "Te", "second": "Se", "second_percent": 13, "third": "Sb", "third_percent": 22, "fourth": null, "fourth_percent": 0}, "nominal_atomic_percent": {"Sb": 22.0, "Se": 13.0, "Te": 65.0}, "method": "A learned potential (a NEP) made 4 melts of about 100 atoms at 1400 K. The DFT code then cooled them on r²SCAN+rVV10's own forces, from 1200 to 300 K at 14 K/ps under 0.3 GPa, at Γ, with large-core PAW datasets, a cutoff of 300 eV, a smearing of 0.15 eV, steps of 10 fs and a loose convergence of the electrons. It then relaxed the atoms and the volume at 0 K, with its usual datasets. The load was chosen to bring six trial glasses near their measured densities when a learned potential cooled them. So fast a quench leaves more disorder than a real glass has, and the composition may really crystallise or unmix. The DFT code calculated the cells in r²SCAN+rVV10 at Γ, without spin. A cell counts as relaxed if no force is over 0.15 eV/Å. A learned potential proposes how the ions follow a strain or a field, and directions in which it slides are pinned. That can leave one cell's modulus a fifth too high. The moduli are Voigt's averages, an upper bound. Neighbours are counted within 0.4 Å of the sum of their covalent radii but not across four-membered rings, and their means are over the atoms. The mean bond length averages each kind of bond's median. The formation energy is from the elements' crystals, in the same build and at the same cutoff but on their own k-meshes, with no correction. The electrons' responses are plain r²SCAN's. ε∞ and the Born charges are by perturbation theory, on a shifted 2×2×2 mesh. The spectrum is the DFT code's, of independent electrons on a 2×2×2 mesh, with the empty bands raised by HSE06's shift. Tauc's line is fitted where α is 100,000 to 400,000 per cm. The index is at 1550 nm, from that spectrum alone. The index leaves out the defects' absorption, below the Tauc gap or under 0.25 eV in r²SCAN. From that cut up to the foot of the range of Tauc's fit, or to 0.2 eV above the cut if that is higher, ε₂ is capped by a curve of Tauc's form, (1 − cut/E)², which is scaled to meet the spectrum there, so that ε₂ falls to zero with no step. That shape is a choice. The index's standard error holds the cut and the cap still. A nearly gapless cell's index can be a fifth from the others'. In plain r²SCAN the mean gap of the cells is 0.75 eV at Γ, but 0.55 eV on the spectrum's mesh, so a gap at Γ can overstate a cell's band gap.", "check_against_measurements": "None of these values has been checked against measurements.", "density_g_per_cm3": {"mean": 5.529, "standard_error": 0.052, "cells": 4}, "youngs_modulus_gpa": null, "refractive_index": {"mean": 4.114, "standard_error": 0.07, "cells": 4}, "static_dielectric_constant": {"mean": 33.959, "standard_error": 4.163, "cells": 4}, "tauc_gap_ev": {"mean": 0.863, "standard_error": 0.041, "cells": 4}, "mean_coordination": {"mean": 2.375, "standard_error": 0.039, "cells": 4}, "mean_bond_length_angstrom": {"mean": 2.786, "standard_error": 0.005, "cells": 4}, "formation_energy_ev_per_atom": {"mean": 0.025, "standard_error": 0.005, "cells": 4}, "reuss_lower_bound_on_youngs_modulus_gpa": null, "neighbours": {"Sb": {"Sb": {"number": 0.023, "median_distance_angstrom": 2.938}, "Se": {"number": 0.943, "median_distance_angstrom": 2.631}, "Te": {"number": 2.193, "median_distance_angstrom": 2.859}}, "Se": {"Sb": {"number": 1.596, "median_distance_angstrom": 2.631}, "Te": {"number": 0.481, "median_distance_angstrom": 2.606}}, "Te": {"Sb": {"number": 0.742, "median_distance_angstrom": 2.859}, "Se": {"number": 0.096, "median_distance_angstrom": 2.606}, "Te": {"number": 1.331, "median_distance_angstrom": 2.804}}}, "spectrum": {"note": "Near and below the gap it includes the defect states that so fast a quench leaves. There one cell's transition can dominate, and so coarse a mesh can exaggerate it.", "photon_energy_ev": [0.4, 0.9, 1.4, 1.9, 2.4, 2.9, 3.4, 3.9], "epsilon_2": [0.0, 1.876, 7.624, 14.875, 18.646, 17.978, 15.367, 12.056]}, "each_cells_hse06_gap_between_levels_at_gamma_ev": [0.992, 1.068, 0.922, 1.211], "hse06_shift_of_the_spectrum_ev": 0.322, "each_cells_refractive_index": [4.148, 4.179, 4.22, 3.901], "notes_on_the_results": {"why_null": "Values of youngs_modulus_gpa and reuss_lower_bound_on_youngs_modulus_gpa that aren't known to be sound are left out.", "remarks": ["HSE06's highest filled and lowest empty levels at Γ may be a defect's.", "HSE06's shift is how much further apart it puts the six levels on each side of the gap, on average, than r²SCAN does.", "Tauc's line is fitted to the cells' mean r²SCAN spectrum of independent electrons, raised by HSE06's shift, where α is 100,000 to 400,000 cm⁻¹.", "The cells that have a spectrum have a mean density of 5.529 g/cm³.", "The index depends on the place and the shape of its cut. With a linear ramp from 0.2 eV below the cut to 0.2 eV above it, in place of the cap, it would be 4.176."]}, "run_times": ["melt and quench on a learned NEP in LAMMPS, and an anneal on PET-MAD-S 1.6, of which only 4 hot melts are used here, 6 runs (100 atoms): 1,063 to 1,409 s each on 4 vCPUs (AMD EPYC).", "r²SCAN+rVV10 dynamics in the DFT code, for one of a quench's four stages, 16 runs (100 atoms): 183 to 272 s each on one H100.", "r²SCAN+rVV10 relaxation, 4 runs (100 atoms): 225 to 1,189 s each on 8 vCPUs (AMD EPYC, Intel Xeon).", "r²SCAN optical spectrum and HSE06 levels in the DFT code, 4 runs (100 atoms): 143 to 305 s each on 16 vCPUs (AMD EPYC, Intel Xeon).", "r²SCAN+rVV10 elastic constants in the DFT code, with the ions' moves proposed by the learned potential PET-MAD-S 1.6, 4 runs (100 atoms): 372 to 537 s each on 16 vCPUs (Intel Xeon).", "r²SCAN response to a field in the DFT code, 4 runs (100 atoms): 27 to 46 s each on one H100.", "r²SCAN+rVV10 force constants in the DFT code, along moves proposed by the learned potential PET-MAD-S 1.6, 4 runs (100 atoms): 126 to 263 s each on 16 vCPUs (AMD EPYC, Intel Xeon)."]}